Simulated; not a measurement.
{"title": "First ligand exchange, on hydroxylated bixbyite Y₂O₃(111), with 3.1 bridging OH per nm²: Y(MeCp)₃ binds at O–H and loses MeCp as MeCpH", "sort": "first ligand exchange", "process": "Steps of this sort occur in a precursor's half-cycle of atomic layer deposition. These molecules and this surface are one of many combinations that were calculated for comparison, and need not be a working process.", "equation": "O–H* + Y(MeCp)₃ → O–Y(MeCp)₂* + MeCpH", "notation": "A star marks what is bound to the surface. MeCp is methylcyclopentadienyl.", "surface": "hydroxylated bixbyite Y₂O₃(111), with 3.1 bridging OH per nm²", "molecules": ["Y(MeCp)₃, tris(methylcyclopentadienyl)yttrium", "MeCpH, 1-methylcyclopentadiene"], "series": [{"series": "on several surfaces: Y(MeCp)₃ binds at X–H and loses MeCp as MeCpH", "what_changes": "the surface", "here": "hydroxylated bixbyite Y₂O₃(111), with 3.1 bridging OH per nm²"}, {"series": "on hydroxylated bixbyite Y₂O₃(111), with 3.1 bridging OH per nm²: YL₃ binds at O–H and loses L as HL", "what_changes": "the ligand L", "here": "MeCp"}, {"series": "on hydroxylated bixbyite Y₂O₃(111), with 3.1 bridging OH per nm²: Y(MeCp)₃ loses one MeCp after another, the first as it arrives from the gas", "what_changes": "the number of ligands already lost", "here": 0}], "method": {"slab": "The slab was cut from the bulk crystal, with 3 trilayers, of which the lowest is held. Water was split on it, at places that were sought with the learned potential PET-MAD and ranked in r²SCAN+rVV10. Its back has the same ending, which is held too. The cell has r²SCAN+rVV10's own lattice constants. For this record DFT relaxed all but the 49 held atoms of the slab's 138 (Y₄₈H₁₂O₇₈), in a periodic cell of 14.97 by 14.97 Å at 120° (1.94 nm²) that is 30 Å high.", "dft": "Plane-wave PAW DFT in our DFT code, with a cutoff of 540 eV (around which the plane waves fade out), the Γ point alone, Gaussian smearing of 0.01 eV and a dipole correction. Each gas is one molecule in a box, at the same cutoff. Structures were converged on r²SCAN+rVV10's own forces, to 0.03 eV/Å unless a doubt says otherwise, by our optimiser, in which a learned potential only chooses the next point. Each energy is then a single point with a search for lower electronic states, magnetic ones included. The values in HSE06-D3(BJ), rev-vdW-DF2, RPBE and ωB97M-V are such single points on r²SCAN+rVV10's structures, and not those methods' own minima or saddles. RPBE has no dispersion term, so can put a state that dispersion binds, as it does a large adsorbed molecule, far too high.", "search": "Paths were searched with the potential PET-MAD (PET-MAD-S 1.6, learned from r²SCAN without spin), with D3(BJ) added. From 16 choices of reacting atoms it relaxed 224 poses with the bonds half made, tried to climb from 32 of them to saddles, and drove the bonds from 20 other starts, and found 50 paths, repeats included. The choices were of these sorts: at an OH bonded to three Y, with that group's own hydrogen; at an OH bonded to three Y, with the proton of a neighbour, an OH bonded to three Y; at an O atom bonded to four Y, with the proton of a neighbour, an OH bonded to three Y; at an OH bonded to three Y, with that group's own hydrogen, from a start that also touches an O atom bonded to four Y; at an OH bonded to three Y, with that group's own hydrogen, from a start that also touches an OH bonded to three Y; at an OH bonded to three Y, with that group's own hydrogen, from a start that also touches an O atom bonded to three Y. A second learned potential made 182 further searches for saddles and relaxed 200 poses of the adsorbed gas. 7 of the lowest paths were then tried in DFT. The record gives one that runs downhill from the gas if there is one, and otherwise the lowest, preferring those without side reactions. Each saddle has a negative curvature in DFT, and was followed down on both sides. A lower path, or another reaction altogether, may exist. Any barrier between the gas and the path's start wasn't searched for in DFT.", "zero_point_terms": "They are harmonic, from the vibrations of 19 atoms at and around the reacting bonds, with all the others held. Each is for r²SCAN+rVV10's own states, and needn't suit a method whose value is between others. None is given for a value whose free molecule isn't wholly among those atoms.", "warnings": "The optimiser's points go through the program's interface for dynamics, which can warn of a trajectory's energy whenever the search jumps to an unrelated structure. A real change of electronic state at a given structure shows against its single point, and is then listed as a doubt."}, "known_errors": ["This sort of step missed our check against measurements. Against 4 measured apparent activation energies, of silanes with silica's OH and of water with Al–CH₃, with zero-point terms added, r²SCAN+rVV10 was off by 0.27 eV on average (31% of their mean size), and too low in 2. On the same structures the error was 0.26 eV (30%) in HSE06-D3(BJ), 0.28 eV (33%) in rev-vdW-DF2, 0.48 eV (56%) in RPBE. Of 5 differences over 0.3 eV between those cases, r²SCAN+rVV10 had the right sign in 3, and was off by 0.45 eV (55%) on average. One reference was measured in supercritical CO₂, and one is our slope through two measured rates. No barrier of a metal precursor, or on a nitride, was checked. As a rough test of energies, one molecule's ligand exchanges in r²SCAN+rVV10 released this share of a whole cycle's measured heat, which includes the film's condensation: 72% for Al₂O₃.", "In 97 random steps of this kind, searched with one potential, a second search with twice the tries found a path more than 0.1 eV lower, or one with no barrier, in 16, where barriers averaged 0.9 eV. Three slower ones hadn't ended, and neither search can find a mechanism that wasn't among its routes.", "On our structures, mostly of non-metals, VASP's single points repeated 133 of r²SCAN+rVV10's barriers to 0.008 eV on average (1% of their mean size), and 159 reaction energies to 0.012 eV (1%). A finer k-mesh moved such values by under 0.01 eV on average (under 1%), and by 0.17 eV at most.", "Energies are electronic ones, extrapolated to no smearing, with no zero-point, thermal or entropy terms and no spin–orbit coupling. They hold for this slab and coverage, and the slab's size wasn't varied for this case."], "doubts": ["Some of these results are doubtful; see the notes after them."], "reacting_bonds": {"site_and_mechanism": "at an OH bonded to three Y, with that group's own hydrogen", "bonds_to_form": ["H138–C153", "Y139–O132"], "bonds_to_break": ["O132–H138"], "bonds_free_to_break_or_stay": ["Y139–C153", "Y139–C154", "Y139–C156", "Y139–C157", "Y139–C158"]}, "outcome": "One saddle was found on the path. The path's largest rise is from the adsorbed complex to the products apart.", "values": [{"quantity": "barrier", "definition": "The energy of the saddle less that of the adsorbed complex. The path itself starts 0.18 eV above the latter, and no barrier between those two was calculated.", "eV": {"r²SCAN+rVV10": 1.11, "HSE06-D3(BJ)": 1.14, "rev-vdW-DF2": 0.96, "RPBE": 0.97, "ωB97M-V": 1.4}, "agreement": "The slab's 4 methods with dispersion span 0.44 eV, or 40% of r²SCAN+rVV10's value.", "zero_point_term_to_add_eV": {"r²SCAN+rVV10": -0.16}}, {"quantity": "saddle's energy from the gas", "definition": "The energy of the saddle less that of the reactants apart. It's negative where the saddle lies below the gas's level.", "eV": {"r²SCAN+rVV10": -0.52, "HSE06-D3(BJ)": -0.78, "rev-vdW-DF2": -0.34, "RPBE": 1.43, "ωB97M-V": -0.28}, "agreement": "The slab's 4 methods with dispersion agree on the sign, and span 0.50 eV, or 96% of r²SCAN+rVV10's value. RPBE, without dispersion, has the opposite sign to r²SCAN+rVV10."}, {"quantity": "reverse barrier", "definition": "The energy of the saddle less that of the path's end.", "eV": {"r²SCAN+rVV10": 0.58, "HSE06-D3(BJ)": 0.61, "rev-vdW-DF2": 0.58, "RPBE": 0.73, "ωB97M-V": 0.83}, "agreement": "The slab's 4 methods with dispersion span 0.25 eV, or 43% of r²SCAN+rVV10's value.", "zero_point_term_to_add_eV": {"r²SCAN+rVV10": -0.15}}, {"quantity": "largest rise", "definition": "Each method's own largest rise from one state to a later one, between the reactants and the products, among the states that it calculated. In r²SCAN+rVV10 it's from the adsorbed complex to the products apart.", "eV": {"r²SCAN+rVV10": 1.49, "HSE06-D3(BJ)": 1.55, "rev-vdW-DF2": 1.19, "RPBE": 1.43, "ωB97M-V": 1.56}, "agreement": "The slab's 4 methods with dispersion span 0.37 eV, or 25% of r²SCAN+rVV10's value.", "zero_point_term_to_add_eV": {"r²SCAN+rVV10": -0.05}}, {"quantity": "adsorption energy", "definition": "The energy of the adsorbed complex less that of the reactants apart. It's negative where the gas binds, before it reacts. Only places near the reacting sites were searched.", "eV": {"r²SCAN+rVV10": -1.63, "HSE06-D3(BJ)": -1.92, "rev-vdW-DF2": -1.3, "RPBE": 0.46, "ωB97M-V": -1.68}, "agreement": "The slab's 4 methods with dispersion agree on the sign, and span 0.62 eV, or 38% of r²SCAN+rVV10's value. RPBE, without dispersion, has the opposite sign to r²SCAN+rVV10."}, {"quantity": "reaction energy", "definition": "The energy of the products apart less that of the reactants apart. It's negative where the step releases energy. The surface after was relaxed from this path's end, and may not be in its lowest form.", "eV": {"r²SCAN+rVV10": -0.14, "HSE06-D3(BJ)": -0.37, "rev-vdW-DF2": -0.11, "RPBE": 0.23, "ωB97M-V": -0.12}, "agreement": "The slab's 4 methods with dispersion agree on the sign, and span 0.26 eV, or 186% of r²SCAN+rVV10's value. RPBE, without dispersion, has the opposite sign to r²SCAN+rVV10."}, {"quantity": "reaction energy to the lowest product found", "definition": "The same equation's energy, to the lowest product of a separate search over sites and conformers, which a learned potential proposed and DFT relaxed. No path to that product was calculated. This case's series take this value. Its route or site, before it relaxed: with the Y set on two O of the face's, in a search over the places beside its anchor. In it O128 is bonded to Y139, Y108, Y106 and Y117.", "eV": {"r²SCAN+rVV10": -0.99, "HSE06-D3(BJ)": -1.3, "rev-vdW-DF2": -0.87, "RPBE": -0.04, "ωB97M-V": -0.98}, "agreement": "The slab's 4 methods with dispersion agree on the sign, and span 0.43 eV, or 43% of r²SCAN+rVV10's value. RPBE, without dispersion, has the same sign as r²SCAN+rVV10."}, {"quantity": "reaction energy before anything leaves", "definition": "The energy of the path's end less that of the reactants apart.", "eV": {"r²SCAN+rVV10": -1.11, "HSE06-D3(BJ)": -1.39, "rev-vdW-DF2": -0.92, "RPBE": 0.7, "ωB97M-V": -1.11}, "agreement": "The slab's 4 methods with dispersion agree on the sign, and span 0.47 eV, or 42% of r²SCAN+rVV10's value. RPBE, without dispersion, has the opposite sign to r²SCAN+rVV10."}, {"quantity": "desorption energy of what leaves", "definition": "The energy of the products apart less that of the path's end. It includes the surface's relaxation afterwards, and no barrier to it was searched for.", "eV": {"r²SCAN+rVV10": 0.97, "HSE06-D3(BJ)": 1.02, "rev-vdW-DF2": 0.81, "RPBE": -0.48, "ωB97M-V": 1.0}, "agreement": "The slab's 4 methods with dispersion agree on the sign, and span 0.21 eV, or 22% of r²SCAN+rVV10's value. RPBE, without dispersion, has the opposite sign to r²SCAN+rVV10.", "zero_point_term_to_add_eV": {"r²SCAN+rVV10": -0.04}}], "rate_constants": {"about": "log₁₀ of rates in s⁻¹ over one saddle at one site, by harmonic transition-state theory. Each takes its method's energies, and r²SCAN+rVV10's quantum vibrations of the atoms that the zero-point terms cover, with those under 50 cm⁻¹ raised to that. The spread is that of the methods with dispersion. It isn't the whole error, since tunnelling, other paths, anharmonic motion and the other atoms' entropy are left out. None is given where a barrier is too low for the theory, or from a molecule that the method binds by under 3kT. They haven't been checked against measurements, and aren't rates of growth or etching.", "tables": [{"of": "From the adsorbed complex over the saddle. The molecule can desorb instead, so this doesn't rank gases by how readily they react. The products lie above this saddle, so the whole step can be far slower.", "rates": [{"celsius": 100, "log10_per_second": {"r²SCAN+rVV10": 0.0, "HSE06-D3(BJ)": -0.4, "rev-vdW-DF2": 2.1, "RPBE": null, "ωB97M-V": -3.9}, "spread_in_decades": 6.0}, {"celsius": 200, "log10_per_second": {"r²SCAN+rVV10": 2.8, "HSE06-D3(BJ)": 2.5, "rev-vdW-DF2": 4.4, "RPBE": null, "ωB97M-V": -0.3}, "spread_in_decades": 4.7}, {"celsius": 300, "log10_per_second": {"r²SCAN+rVV10": 4.6, "HSE06-D3(BJ)": 4.3, "rev-vdW-DF2": 5.9, "RPBE": null, "ωB97M-V": 2.1}, "spread_in_decades": 3.8}, {"celsius": 400, "log10_per_second": {"r²SCAN+rVV10": 5.8, "HSE06-D3(BJ)": 5.6, "rev-vdW-DF2": 7.0, "RPBE": null, "ωB97M-V": 3.7}, "spread_in_decades": 3.3}]}, {"of": "Backwards from the path's end over the saddle. The molecule can desorb instead, so this doesn't rank gases by how readily they react.", "rates": [{"celsius": 100, "log10_per_second": {"r²SCAN+rVV10": 6.6, "HSE06-D3(BJ)": 6.3, "rev-vdW-DF2": 6.7, "RPBE": null, "ωB97M-V": 3.3}, "spread_in_decades": 3.4}, {"celsius": 200, "log10_per_second": {"r²SCAN+rVV10": 7.9, "HSE06-D3(BJ)": 7.7, "rev-vdW-DF2": 8.0, "RPBE": null, "ωB97M-V": 5.3}, "spread_in_decades": 2.7}, {"celsius": 300, "log10_per_second": {"r²SCAN+rVV10": 8.8, "HSE06-D3(BJ)": 8.6, "rev-vdW-DF2": 8.8, "RPBE": null, "ωB97M-V": 6.6}, "spread_in_decades": 2.2}, {"celsius": 400, "log10_per_second": {"r²SCAN+rVV10": 9.4, "HSE06-D3(BJ)": 9.2, "rev-vdW-DF2": 9.5, "RPBE": null, "ωB97M-V": 7.6}, "spread_in_decades": 1.9}]}]}, "states": {"about": "All of these are r²SCAN+rVV10's, unless a key names another method. An atom's number is its place in the cell, and a bonded neighbour is any atom within about 1.3 times the sum of the covalent radii, which at a saddle can be a mere contact. Energies count from the surface before the step, with any arriving gas far away. An imaginary wavenumber is from DFT's curvature along a direction that the optimiser's model gave, so its size is a lower limit. Stiff vibrations are the harmonic ones above 1300 cm⁻¹, of the atoms around the reacting bonds alone. A slab's gap and edges are those of the whole thin slab at its k-points, surface states and underside included, so they aren't the material's own. Where a molecule has no bound empty level, its LUMO is a state of its box. The dipole is the whole cell's, and is positive where its positive end is on top.", "in_order": [{"state": "the surface before the step", "is": "a minimum", "lengths_Å": {"O132–H138": 0.96}, "stiff_vibrations_per_cm": [3839], "bonded_neighbours_Å": {"O132": "H138 0.96, Y116 2.41, Y111 2.50, Y102 2.79", "H138": "O132 0.96"}, "bader_charges_e": {"O132": -1.35, "H138": 0.54}, "gap_eV": {"r²SCAN+rVV10": 3.87, "HSE06-D3(BJ)": 4.67}, "band_edges_from_the_vacuum_eV": {"r²SCAN+rVV10": {"highest_filled": -5.13, "lowest_empty": -1.26}, "HSE06-D3(BJ)": {"highest_filled": -5.8, "lowest_empty": -1.14}}, "dipole_e_Å": 0.03}, {"state": "the arriving gas", "is": "a molecule of YC₁₈H₂₁", "lengths_Å": {"Y139–C153": 2.72, "Y139–C154": 2.7, "Y139–C156": 2.65, "Y139–C157": 2.65, "Y139–C158": 2.68}, "bonded_neighbours_Å": {"Y139": "15 C at 2.65 to 2.72", "C153": "H159 1.08, C158 1.41, C154 1.41, Y139 2.72", "C154": "C153 1.41, C156 1.42, C155 1.50, Y139 2.70", "C156": "H163 1.08, C157 1.41, C154 1.42, Y139 2.65", "C157": "H164 1.08, C156 1.41, C158 1.42, Y139 2.65", "C158": "H165 1.08, C153 1.41, C157 1.42, Y139 2.68"}, "bader_charges_e": {"Y139": 1.95, "C153": -0.12, "C154": -0.14, "C156": -0.16, "C157": -0.15, "C158": -0.17}, "homo_lumo_gap_eV": {"r²SCAN+rVV10": 2.8, "HSE06-D3(BJ)": 3.53}}, {"state": "the adsorbed complex", "is": "a minimum off the path, the lowest that was found with the gas whole, which may lie at another site", "energy_eV": -1.63, "lengths_Å": {"Y139–C153": 2.76, "Y139–C154": 2.76, "Y139–C156": 2.72, "Y139–C157": 2.67, "Y139–C158": 2.72, "Y139–O132": 2.37, "H177–Y102": 2.47}, "bonded_neighbours_Å": {"Y102": "O99 2.21, O79 2.22, O123 2.24, O101 2.25, O95 2.26, H177 2.47", "O132": "H138 0.97, Y139 2.37, Y111 2.47, Y116 2.66", "Y139": "O132 2.37, 15 C at 2.67 to 2.83", "C153": "H159 1.08, C158 1.40, C154 1.42, Y139 2.76", "C154": "C156 1.41, C153 1.42, C155 1.50, Y139 2.76", "C156": "H163 1.08, C154 1.41, C157 1.42, Y139 2.72", "C157": "H164 1.08, C158 1.41, C156 1.42, Y139 2.67", "C158": "H165 1.08, C153 1.40, C157 1.41, Y139 2.72", "H177": "C170 1.08, Y102 2.47"}, "bader_charges_e": {"Y102": 2.19, "O132": -1.33, "Y139": 2.0, "C153": -0.17, "C154": -0.13, "C156": -0.14, "C157": -0.19, "C158": -0.13, "H177": 0.03, "sum over the atoms from the gas": -0.12}, "gap_eV": {"r²SCAN+rVV10": 2.92, "HSE06-D3(BJ)": 3.35}, "dipole_e_Å": -0.5, "other_bonds_since_the_reactants": "Y102–H177 formed, and Y102–O132 parted"}, {"state": "the path's start", "is": "a minimum", "energy_eV": -1.45, "lengths_Å": {"H138–C153": 2.35, "Y139–O132": 2.28, "O132–H138": 0.98, "Y139–C153": 4.06, "Y139–C154": 4.14, "Y139–C156": 3.33, "Y139–C157": 2.6, "Y139–C158": 3.21}, "other_bonds_since_the_reactants": "Y102–O132 parted"}, {"state": "the saddle", "is": "a saddle", "energy_eV": -0.52, "lengths_Å": {"H138–C153": 1.36, "Y139–O132": 2.18, "O132–H138": 1.36, "Y139–C153": 3.2, "Y139–C154": 3.87, "Y139–C156": 3.82, "Y139–C157": 3.16, "Y139–C158": 2.74}, "angles_deg": {"O132–H138–C153": 166, "Y139–C153–H138": 47, "H138–O132–Y139": 86, "C153–Y139–O132": 57, "C154–Y139–O132": 68, "C156–Y139–O132": 88, "C157–Y139–O132": 99, "C158–Y139–O132": 80}, "imaginary_wavenumber_per_cm": 1242, "bonded_neighbours_Å": {"O132": "Y139 2.18, Y116 2.41, Y111 2.51", "H138": "C153 1.36", "Y139": "O132 2.18, 11 C at 2.64 to 2.76", "C153": "H159 1.10, H138 1.36, C154 1.46, C158 1.47", "C154": "C156 1.37, C153 1.46, C155 1.49", "C156": "H163 1.08, C154 1.37, C157 1.43", "C157": "H164 1.08, C158 1.38, C156 1.43", "C158": "H165 1.08, C157 1.38, C153 1.47, Y139 2.74"}, "bader_charges_e": {"O132": -1.38, "H138": 0.36, "Y139": 2.01, "C153": -0.27, "C154": -0.04, "C156": -0.04, "C157": -0.08, "C158": -0.19}, "gap_eV": {"r²SCAN+rVV10": 3.5, "HSE06-D3(BJ)": 4.18}, "dipole_e_Å": -0.1, "other_bonds_since_the_reactants": "Y102–O132 parted"}, {"state": "the path's end", "is": "a minimum", "energy_eV": -1.11, "lengths_Å": {"H138–C153": 1.11, "Y139–O132": 2.07, "O132–H138": 3.04, "Y139–C153": 3.7, "Y139–C154": 4.39, "Y139–C156": 4.15, "Y139–C157": 3.24, "Y139–C158": 2.87}, "bonded_neighbours_Å": {"O132": "Y139 2.07, Y116 2.32, Y111 2.38", "H138": "C153 1.11", "Y139": "O132 2.07, 11 C at 2.65 to 2.87", "C153": "H159 1.10, H138 1.11, C158 1.50, C154 1.50", "C154": "C156 1.35, C155 1.49, C153 1.50", "C156": "H163 1.08, C154 1.35, C157 1.46", "C157": "H164 1.08, C158 1.36, C156 1.46", "C158": "H165 1.08, C157 1.36, C153 1.50, Y139 2.87"}, "bader_charges_e": {"O132": -1.43, "H138": 0.02, "Y139": 2.0, "C153": -0.05, "C154": -0.02, "C156": -0.03, "C157": -0.06, "C158": -0.14}, "gap_eV": {"r²SCAN+rVV10": 2.66, "HSE06-D3(BJ)": 3.47}, "dipole_e_Å": 0.14, "other_bonds_since_the_reactants": "Y102–O132 parted"}, {"state": "the surface after the step", "is": "a minimum", "lengths_Å": {"Y139–O132": 2.05}, "bonded_neighbours_Å": {"O132": "Y139 2.05, Y116 2.33, Y111 2.39", "Y139": "O132 2.05, 10 C at 2.64 to 2.72"}, "bader_charges_e": {"O132": -1.44, "Y139": 2.02}, "gap_eV": {"r²SCAN+rVV10": 3.33, "HSE06-D3(BJ)": 4.18}, "band_edges_from_the_vacuum_eV": {"r²SCAN+rVV10": {"highest_filled": -5.1, "lowest_empty": -1.76}, "HSE06-D3(BJ)": {"highest_filled": -5.6, "lowest_empty": -1.42}}, "dipole_e_Å": 0.07}, {"state": "the leaving gas", "is": "a molecule of C₆H₈", "lengths_Å": {"H138–C153": 1.1}, "bonded_neighbours_Å": {"H138": "C153 1.10", "C153": "H138 1.10, H159 1.10, C158 1.50, C154 1.50", "C154": "C156 1.35, C155 1.49, C153 1.50", "C156": "H163 1.08, C154 1.35, C157 1.46", "C157": "H164 1.08, C158 1.35, C156 1.46", "C158": "H165 1.08, C157 1.35, C153 1.50"}, "bader_charges_e": {"H138": 0.02, "C153": 0.01, "C154": -0.03, "C156": -0.04, "C157": -0.04, "C158": -0.05}, "homo_lumo_gap_eV": {"r²SCAN+rVV10": 3.97, "HSE06-D3(BJ)": 4.78}}]}, "structures": {"about": "Positions in Å of the reacting groups and the atoms that hold them, with the vacuum along +z. The slab is periodic in its plane, so two bonded atoms may be printed a cell apart. The minima and saddles are r²SCAN+rVV10's.", "the path's start": "Y111 -3.78 6.55 14.42; Y116 -5.84 9.72 14.56; O132 -4.44 8.40 16.12; H138 -3.62 8.88 16.36; Y139 -5.17 8.12 18.27; C140 -4.18 5.85 19.28; C141 -5.31 6.14 20.09; C142 -5.28 6.42 21.56; C143 -6.45 6.00 19.27; C144 -6.03 5.64 17.97; C145 -4.61 5.54 17.98; H146 -3.16 5.84 19.64; H147 -5.27 5.48 22.13; H148 -4.39 6.98 21.85; H149 -6.15 6.98 21.89; H150 -7.47 6.14 19.58; H151 -6.66 5.39 17.13; H152 -3.99 5.23 17.15; C153 -1.70 9.95 17.19; C154 -1.15 8.65 17.41; C155 0.02 8.06 16.72; C156 -1.84 8.07 18.47; C157 -2.82 9.00 18.94; C158 -2.70 10.17 18.15; H159 -1.29 10.74 16.56; H160 0.07 8.37 15.66; H161 0.00 6.96 16.76; H162 0.98 8.36 17.17; H163 -1.64 7.09 18.88; H164 -3.29 8.95 19.92; H165 -3.22 11.11 18.30; C166 -7.06 9.08 19.87; C167 -6.05 10.07 19.95; C168 -5.28 10.46 21.17; C169 -5.98 10.70 18.68; C170 -6.93 10.10 17.83; C171 -7.60 9.09 18.56; H172 -7.36 8.44 20.68; H173 -5.84 11.19 21.77; H174 -4.32 10.93 20.91; H175 -5.07 9.61 21.81; H176 -5.32 11.52 18.44; H177 -7.18 10.37 16.82; H178 -8.38 8.45 18.17", "the saddle": "Y111 -3.77 6.60 14.46; Y116 -5.78 9.68 14.62; O132 -4.26 8.48 16.05; H138 -3.16 9.13 16.50; Y139 -4.70 8.10 18.16; C140 -3.05 6.49 19.56; C141 -4.33 6.09 19.99; C142 -4.80 6.07 21.41; C143 -5.00 5.55 18.86; C144 -4.10 5.56 17.76; C145 -2.90 6.16 18.19; H146 -2.29 6.93 20.19; H147 -4.73 5.05 21.81; H148 -4.18 6.71 22.04; H149 -5.84 6.38 21.53; H150 -5.99 5.13 18.86; H151 -4.33 5.16 16.78; H152 -2.02 6.32 17.57; C153 -2.25 9.90 17.16; C154 -1.04 9.22 17.60; C155 0.08 8.80 16.71; C156 -1.08 9.03 18.96; C157 -2.27 9.64 19.47; C158 -2.96 10.20 18.42; H159 -2.15 10.78 16.50; H160 -0.29 8.44 15.74; H161 0.69 8.01 17.16; H162 0.75 9.65 16.51; H163 -0.35 8.49 19.54; H164 -2.56 9.67 20.51; H165 -3.82 10.86 18.49; C166 -6.95 8.17 19.56; C167 -6.27 9.32 20.01; C168 -5.72 9.58 21.38; C169 -6.26 10.24 18.94; C170 -6.92 9.66 17.83; C171 -7.34 8.37 18.21; H172 -7.16 7.28 20.15; H173 -6.53 9.65 22.12; H174 -5.18 10.53 21.40; H175 -5.04 8.80 21.72; H176 -5.86 11.25 18.99; H177 -7.16 10.14 16.90; H178 -7.92 7.69 17.60", "the path's end": "Y111 -3.78 6.61 14.47; Y116 -5.75 9.65 14.65; O132 -4.22 8.44 15.92; H138 -1.22 8.77 16.32; Y139 -4.21 8.26 17.98; C140 -2.38 6.71 19.27; C141 -3.60 6.37 19.89; C142 -3.89 6.47 21.36; C143 -4.42 5.76 18.90; C144 -3.68 5.68 17.70; C145 -2.42 6.28 17.92; H146 -1.54 7.16 19.77; H147 -3.84 5.48 21.82; H148 -3.14 7.09 21.86; H149 -4.87 6.88 21.58; H150 -5.41 5.37 19.06; H151 -4.01 5.18 16.80; H152 -1.62 6.33 17.19; C153 -0.93 9.63 16.95; C154 0.08 9.20 17.98; C155 1.39 8.60 17.62; C156 -0.43 9.47 19.20; C157 -1.75 10.06 19.07; C158 -2.07 10.17 17.76; H159 -0.51 10.41 16.30; H160 1.28 7.79 16.88; H161 1.91 8.20 18.49; H162 2.05 9.34 17.16; H163 0.06 9.26 20.15; H164 -2.35 10.42 19.90; H165 -2.91 10.71 17.33; C166 -6.23 8.55 19.72; C167 -5.40 9.67 19.98; C168 -4.67 9.96 21.26; C169 -5.47 10.51 18.85; C170 -6.35 9.93 17.91; C171 -6.80 8.71 18.44; H172 -6.41 7.73 20.39; H173 -5.33 9.88 22.12; H174 -4.27 10.98 21.25; H175 -3.83 9.28 21.44; H176 -4.97 11.47 18.76; H177 -6.71 10.38 16.99; H178 -7.51 8.04 17.95"}, "notes_on_the_results": {"doubts": ["The path starts where Y139–C153 and Y139–C154 parted already. No path up to there was converged, so a higher saddle may come first.", "This path's product lies 0.8 eV above the lowest that was found in r²SCAN+rVV10, so the rise to it is this path's alone, and the step's may be far lower."]}, "run_times": ["search for the step's paths with the learned potential PET-MAD and D3(BJ) (178 atoms): 7,553 s on 16 vCPUs (AMD EPYC).", "first guesses at the step's saddles with the learned potential PET-MAD and D3(BJ) (178 atoms): 964 s on 16 vCPUs (AMD EPYC).", "searches for saddles and their ends with a learned potential, and not DFT, 3 runs (178 atoms): 40 to 492 s each on one shared H100.", "turning groups about their bonds, with no energies: 4 s on 4 vCPUs (AMD EPYC).", "relaxations with a learned potential, and not DFT, 2 runs (164 to 178 atoms): 28 to 62 s each on one shared H100.", "checks of the proposed structures with the learned potential PET-MAD and D3(BJ), 2 runs (178 atoms): 97 to 750 s each on 8 vCPUs (AMD EPYC, Intel Xeon).", "r²SCAN+rVV10 relaxation in our DFT code, with the learned potential PET-MAD choosing the steps, 11 runs (138 to 178 atoms): 57 to 527 s each on 16 vCPUs (AMD EPYC, Intel Xeon).", "r²SCAN+rVV10 single point in our DFT code, with a search for lower electronic states, 14 runs (138 to 178 atoms): 129 to 1,090 s each on 16 vCPUs (AMD EPYC, Intel Xeon).", "r²SCAN+rVV10 relaxation of a molecule in our DFT code, with the learned potential PET-MAD choosing the steps (40 atoms): 51 s on 16 vCPUs (AMD EPYC).", "r²SCAN+rVV10 single point of a molecule in our DFT code, with a search for lower electronic states (40 atoms): 133 s on 16 vCPUs (Intel Xeon).", "r²SCAN+rVV10 search for saddles and their ends in our DFT code, with the learned potential PET-MAD choosing the steps, 3 runs (178 atoms): 1,347 to 3,158 s each on 16 vCPUs (AMD EPYC, Intel Xeon).", "search for the lowest product with the learned potential PET-MAD and D3(BJ) (178 atoms): 811 s on 16 vCPUs (AMD EPYC).", "relaxations with the learned potential PET-MAD and D3(BJ) (164 atoms): 267 s on 16 vCPUs (AMD EPYC).", "r²SCAN+rVV10 relaxation of a molecule in our DFT code, with the learned potential PET-MAD choosing the steps, 2 runs (14 atoms): 38 to 40 s each on 8 vCPUs (AMD EPYC).", "r²SCAN+rVV10 single point of a molecule in our DFT code, with a search for lower electronic states, 2 runs (14 atoms): 169 to 176 s each on 8 vCPUs (Intel Xeon).", "rev-vdW-DF2 single point in our DFT code, with a search for lower electronic states, 2 runs (138 to 164 atoms): 109 to 224 s each on 16 vCPUs (AMD EPYC, Intel Xeon).", "RPBE single point in our DFT code, with a search for lower electronic states, 2 runs (138 to 164 atoms): 71 to 211 s each on 16 vCPUs (Intel Xeon).", "HSE06-D3(BJ) single point in our DFT code, with a search for lower electronic states (164 atoms): 32 s on one H100.", "ωB97M-V single point in our DFT code, with a search for lower electronic states (164 atoms): 72 s on one H100.", "rev-vdW-DF2 single point of a molecule in our DFT code, with a search for lower electronic states (40 atoms): 46 s on 16 vCPUs (Intel Xeon).", "RPBE single point of a molecule in our DFT code, with a search for lower electronic states (40 atoms): 30 s on 16 vCPUs (Intel Xeon).", "HSE06-D3(BJ) single point of a molecule in our DFT code, with a search for lower electronic states (40 atoms): 11 s on one H100.", "ωB97M-V single point of a molecule in our DFT code, with a search for lower electronic states (40 atoms): 22 s on one H100.", "rev-vdW-DF2 single point of a molecule in our DFT code, with a search for lower electronic states (14 atoms): 420 s on 8 vCPUs (Intel Xeon).", "RPBE single point of a molecule in our DFT code, with a search for lower electronic states (14 atoms): 340 s on 8 vCPUs (Intel Xeon).", "HSE06-D3(BJ) single point of a molecule in our DFT code, with a search for lower electronic states (14 atoms): 354 s on 8 vCPUs (Intel Xeon).", "ωB97M-V single point of a molecule in our DFT code, with a search for lower electronic states (14 atoms): 698 s on 8 vCPUs (Intel Xeon).", "HSE06-D3(BJ) single point in our DFT code, with a search for lower electronic states (138 atoms): 640 s on 16 vCPUs (Intel Xeon).", "a run of our DFT code that needed more memory (138 atoms): 2,280 s on 16 vCPUs (Intel Xeon).", "ωB97M-V single point in our DFT code, with a search for lower electronic states (138 atoms): 3,072 s on 32 vCPUs (AMD EPYC 9755).", "rev-vdW-DF2 single points on 4 structures in our DFT code, with a search for lower electronic states (178 atoms): 339 s on 16 vCPUs (AMD EPYC).", "RPBE single points on 4 structures in our DFT code, with a search for lower electronic states (178 atoms): 421 s on 16 vCPUs (Intel Xeon).", "HSE06-D3(BJ) single points on 4 structures in our DFT code, with a search for lower electronic states (178 atoms): 105 s on one H100.", "ωB97M-V single points on 4 structures in our DFT code, with a search for lower electronic states (178 atoms): 306 s on one H100.", "r²SCAN+rVV10 force constants by finite differences in our DFT code, 6 runs (40 to 178 atoms): 396 to 3,392 s each on 16 vCPUs (AMD EPYC, Intel Xeon, Intel Xeon 6975P-C).", "r²SCAN+rVV10 force constants by finite differences in our DFT code (14 atoms): 277 s on 8 vCPUs (AMD EPYC)."]}